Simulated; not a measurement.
{"formula": "Ca3AlP3", "space_group": "Pnma", "property": "self-trapping of a carrier as a small polaron", "of": {"carrier": "electron"}, "method": {"name": "r²SCAN supercell at one k-point, searched from several distortions in PBEsol, with the carrier's self-interaction avoided by taking its energy from an orbital of the distorted, neutral cell and its forces from a run with a twentieth of it", "program": "VASP 6.6.1, with our DFT code for the permittivities", "known_error": "In 34 cases in oxides and halides, of which only three were free holes, it agreed with measurement on whether a carrier traps itself."}, "notes": ["A starting distortion around a single atom was calculated for Ca, and for no other element.", "Only a few of the crystal's bonds and sites were distorted, so a trap elsewhere isn't ruled out.", "The remaining notes are on the crystal's structure and ground state.", "The gap in r²SCAN is typically 20 to 30% too narrow, by our tests."], "caution": "The crystal's structure or ground state is in some doubt; see the notes after the results.", "structure": {"cell": {"a": 11.985, "b": 4.072, "c": 13.081}, "sites": [["Ca", "4c", 0.0716, 0.25, 0.1043], ["Ca", "4c", 0.2732, 0.25, 0.2902], ["Ca", "4c", 0.3548, 0.25, 0.001], ["Al", "4c", 0.0568, 0.25, 0.7027], ["P", "4c", 0.0414, 0.25, 0.3506], ["P", "4c", 0.0976, 0.25, 0.8822], ["P", "4c", 0.24, 0.25, 0.6271]], "relaxed_in": "r²SCAN", "starting_structure": "a calculated one from the Alexandria database"}, "values": {"trapping_energy_eV": 0.0}, "ground_state": {"method": "r²SCAN", "program": "our DFT code", "energy_above_hull_meV_per_atom": 0, "magnetic_order": "none"}, "notes_on_the_results": {"notes": ["The supercell has 84 atoms, and its images lie 12.0 Å apart. In that cell, at one mean-value k-point, away from Γ, VASP relaxed four starting distortions with PBEsol, in which none bound the electron, and then the likeliest of them with r²SCAN. In r²SCAN, at that k-point, the undistorted cell's lowest empty orbital is 67% on Ca, 18% on Al and 16% on P, counting only what lies within spheres about the atoms, which would miss much of it if it is s-like.", "No self-trapped electron was found. From the likeliest starting structure it spread too far to count as localised in both functionals, even when the forces that it exerts on the atoms were artificially increased. So the trapping energy is given as 0. A large polaron, wider than the cell, isn't ruled out.", "The remaining notes are on the crystal's structure and ground state.", "Learned potentials relaxed some other structures of this formula and put them higher, and DFT didn't calculate them, so one may still be lower."]}, "run_times": {"this_property": ["Our DFT code, r²SCAN single point (28 atoms, 20 k-points): 18 s on 4 vCPUs (AMD EPYC).", "Our DFT code, r²SCAN DFPT Γ-point phonons, permittivity and Born charges with their ground state (28 atoms, 40 k-points, further k-points of its own for the field's response): 2.8 min on 16 vCPUs (AMD EPYC)."]}}